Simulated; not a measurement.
{"formula": "Y2Rh2O7", "space_group": "Fd-3m", "property": "magnetocrystalline anisotropy and orbital moments", "method": {"name": "r²SCAN with spin–orbit coupling, by second variation with a local stand-in for r²SCAN's exchange–correlation kernel in the spins' response", "program": "dft", "known_error": "On 20 ferromagnetic metals in our tests, given their measured structures and orders, it had the measured easy direction for 15 and the anisotropy constant within a factor of two for 10, but another order can reverse its sign."}, "notes": ["These values belong to the calculated collinear order, which may well not be the real one, and another order would have others.", "The finest k-mesh has 216 points, with 145 empty bands and a smearing of 0.1 eV.", "By its cubic symmetry the crystal has no anisotropy of second order.", "An element's sites are numbered as they come in the structure.", "The remaining notes are on the crystal's structure and ground state.", "Without a U, r²SCAN can turn an insulating oxide or halide with moments into a metal.", "r²SCAN can give a metal moments that are too large, or that the real one lacks, and can choose the wrong order."], "caution": "The crystal's structure or ground state is in some doubt; see the notes after the results.", "values": {"anisotropy_constant_MJ_per_m3": null}, "structure": {"origin_choice": 2, "cell": {"a": 10.116}, "sites": [["Y", "16c", 0, 0, 0], ["Rh", "16d", 0.5, 0.5, 0.5], ["O", "8a", 0.125, 0.125, 0.125], ["O", "48f", 0.4145, 0.125, 0.125]], "relaxed_in": "r²SCAN", "starting_structure": "a calculated one from the Alexandria database"}, "ground_state": {"method": "r²SCAN", "program": "dft", "energy_above_hull_meV_per_atom": 0, "magnetic_order": "ferromagnetic"}, "notes_on_the_results": {"notes": ["None of the figures below is given as a value, since it is an oxide or a halide that comes out as a metal, which is often false and then spoils the anisotropy.", "Spin–orbit coupling is added to the collinear state by second variation. In r²SCAN the spin moments within atomic spheres are Rh 0.55, O2 0.10 μB. The net spin moment gives μ₀M = 0.18 T.", "Orbital moments within atomic spheres, in second variation, with the spins along a, and positive where parallel to the atom's spin: Rh 0.061; O2 0.006 μB.", "The remaining notes are on the crystal's structure and ground state.", "The Rh ions lie on a symmetry axis and, by a rough count from the net moment, may have their d level partly filled, and no run started from a Jahn–Teller distortion that alternates from ion to ion. So r²SCAN could have missed a gap that needs such a distortion, or an order of the orbitals or charges.", "The ground state leaves out spin–orbit coupling, which is strong on Rh, and can change or remove the moments, and with them the order and any gap."]}, "run_times": {"this_property": ["r²SCAN single point with force-theorem magnetic anisotropy (22 atoms, 6×6×6 k-mesh, spin-polarised): 33 s on 16 vCPUs (AMD EPYC)."]}}